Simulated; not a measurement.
{"formula": "TiS3", "space_group": "P2_1/m", "property": "an insulator's gap by self-consistent GW, the same whatever the starting functional", "method": {"name": "QSGW, starting from the crystal as relaxed in r²SCAN+rVV10", "program": "Our DFT code; VASP 6.6.1", "in_general": "Quasiparticle self-consistent GW iterates the levels and orbitals until they reproduce themselves, so it doesn't depend on the starting functional. Its screening lacks the attraction between electrons and holes and is too weak, so its gaps were 0.55 eV wider than measured ones on average over 154 crystals (Großmann and colleagues, 2025). Spin–orbit coupling and phonons, which both narrow gaps, are left out. Our DFT code calculates the first step and VASP the further cycles. Our own scripts extrapolate the first step in plane waves and k-points, add the cycles' change, corrected for their coarse mesh, and interpolate onto denser bands."}, "structure": {"cell": {"a": 4.996, "b": 3.402, "c": 8.818, "beta": 97.44}, "sites": [["Ti", "2e", 0.2155, 0.25, 0.3476], ["S", "2e", 0.0293, 0.25, 0.822], ["S", "2e", 0.6227, 0.25, 0.8254], ["S", "2e", 0.7381, 0.25, 0.4498]], "relaxed_in": "r²SCAN+rVV10", "starting_structure": "a measured one from the Crystallography Open Database"}, "values": {"band_gap_by_QSGW_in_eV": null, "least_direct_gap_by_QSGW_in_eV": null}, "notes_on_the_results": {"notes": ["QSGW: no result, since HSE06, from which it starts, or one of its cycles leaves this crystal with no gap, or one under 0.1 eV, and so would screen it as a metal. It counts as no value, but in a run on 16 k-points, with no correction, the gap in successive cycles was 1.38, 1.23, 1.31, 1.11, −0.34, 0.08, −0.37 eV."]}, "run_times": {"this_calculation": ["Our DFT code, G₀W₀@HSE06 quasiparticle energies with their ground state, 4 runs (8 atoms): from 65 s (4 k-points, 393 bands, 105 eV screening cutoff) to 5.7 min (48 k-points, 368 bands, 100 eV screening cutoff) on 16 vCPUs, summing to 12 min.", "Our DFT code, G₀W₀@HSE06 quasiparticle energies with their ground state (8 atoms, 112 k-points, 368 bands, 100 eV screening cutoff): 25 min on 60 vCPUs (AMD EPYC).", "Our DFT code, G₀W₀@HSE06 quasiparticle energies with their ground state (8 atoms, 4 k-points, 368 bands, 100 eV screening cutoff): 2.2 min on 4 vCPUs (Intel Xeon).", "Our DFT code, r²SCAN+rVV10 single point with band energies (8 atoms, 150 k-points, bands at 51 k-points): 14 s on 4 vCPUs (Intel Xeon)."]}}